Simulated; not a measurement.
{"formula": "BaAg2Se2", "space_group": "Pnma", "property": "electric field gradients and quadrupole couplings", "method": {"name": "r²SCAN+rVV10", "program": "dft", "known_error": "In our tests on 74 crystals, 83 quadrupole couplings of various elements lay typically 10% from the measured ones, and within 25% four times in five, though small ones can be far off."}, "notes": ["The gradients are for atoms at rest. Vzz is the tensor's principal value of largest size. A coupling is the size of eQVzz/h, for the isotope's tabulated quadrupole moment Q (Stone, IAEA, INDC(NDS)-0833, 2021). A site's number counts its element's sites in the structure's order.", "The remaining notes are on the crystal's structure and ground state.", "r²SCAN+rVV10 puts Cu's and Ag's filled d levels too high, so such a compound's gap is typically 0.6 to 1.1 eV too narrow, and can close."], "caution": "Some of these results are doubtful; see the notes after them.", "values": {"sites": {"Ag1": {"Vzz_1e21_V_per_m2": 4.1, "asymmetry": 0.39}, "Ag2": {"Vzz_1e21_V_per_m2": 1.67, "asymmetry": 0.46}, "Ba": {"Vzz_1e21_V_per_m2": -4.85, "asymmetry": 0.3, "Vzz_axis": "towards a neighbouring Se", "isotope": "137Ba", "quadrupole_coupling_size_MHz": 27.7, "highest_NQR_line_MHz": 14.0}, "Se1": {"Vzz_1e21_V_per_m2": -12.6, "asymmetry": 0.87}, "Se2": {"Vzz_1e21_V_per_m2": 15.2, "asymmetry": 0.96}}}, "structure": {"cell": {"a": 10.395, "b": 4.364, "c": 11.223}, "sites": [["Ag", "4c", 0.0582, 0.25, 0.0857], ["Ag", "4c", 0.0646, 0.25, 0.5494], ["Ba", "4c", 0.254, 0.25, 0.807], ["Se", "4c", 0.3167, 0.25, 0.5182], ["Se", "4c", 0.4811, 0.25, 0.1883]], "relaxed_in": "r²SCAN+rVV10", "starting_structure": "a calculated one from the Alexandria database"}, "ground_state": {"method": "r²SCAN+rVV10", "program": "dft", "energy_above_hull_meV_per_atom": 0, "magnetic_order": "none"}, "notes_on_the_results": {"notes": ["Where the asymmetry is near 1, Vzz's sign and axis say little."]}, "run_times": {"this_property": ["r²SCAN+rVV10 single point with electric field gradients (20 atoms, 84 k-points): 23 s on 16 vCPUs (AMD EPYC)."]}}